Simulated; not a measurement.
{"formula": "CuUO4", "space_group": "P2_1/c", "property": "refractive index and optical absorption", "method": {"name": "r²SCAN by independent particles, moved to HSE06's gap, without excitons, local fields, phonons or spin–orbit coupling", "program": "dft", "known_error": "We have no test on magnets, and in our tests on 54 other crystals with direct gaps over 1.2 eV, it missed the refractive index measured below the gap by 3% on average."}, "notes": ["Spin–orbit coupling, which is left out, narrows the band gap by an estimated 0.09 eV, and may move the onsets by as much.", "The onsets share the error of HSE06's gap. In our tests on nine magnetic oxides of copper, HSE06's gap was always wider than the measured one, by 1.4 eV on average.", "The remaining notes are on the crystal's structure and ground state.", "r²SCAN can choose the wrong magnetic order, or give one to a crystal that really has none."], "caution": "The crystal's structure or ground state is in some doubt; see the notes after the results.", "structure": {"cell": {"a": 5.454, "b": 4.976, "c": 6.232, "beta": 111.58}, "sites": [["Cu", "2a", 0, 0, 0], ["U", "2d", 0.5, 0, 0.5], ["O", "4e", 0.1871, 0.2067, 0.4242], ["O", "4e", 0.3302, 0.6813, 0.6603]], "relaxed_in": "r²SCAN", "starting_structure": "a calculated one from the Materials Project"}, "values": {"refractive_index_at_long_wavelengths": 2.22, "electronic_permittivity": 4.92, "refractive_index_at_589_nm": 2.31, "refractive_index_at_589_nm_by_polarisation": {"at 3° from c": 2.19, "at 4° from b": 2.3, "nearly perpendicular to the bc plane": 2.43}, "birefringence_at_long_wavelengths": 0.216, "birefringence_at_589_nm": 0.243, "abbe_number": 17, "onset_of_direct_absorption_at_1_per_μm_eV": 3.4, "onset_above_band_gap_eV": 0.2, "onset_of_direct_absorption_at_10_per_μm_eV": 3.54, "direct_absorption_at_589_nm_per_μm": 0, "efficiency_of_an_ideal_solar_cell_0.5_μm_thick_by_direct_absorption_percent": 1.9}, "ground_state": {"method": "r²SCAN", "program": "dft", "energy_above_hull_meV_per_atom": 9, "magnetic_order": "antiferromagnetic"}, "notes_on_the_results": {"notes": ["Every transition is moved up by 2.02 eV, which makes the least direct gap 3.24 eV, as in HSE06. The band gap in HSE06 is 3.20 eV, and without phonons nothing is absorbed between the two.", "The transition across r²SCAN's least direct gap is weak: its Kane energy 2|p|²/m is 0.02 eV, as a mean over polarisations. No transition at that point up to 3.0 eV higher has a mean Kane energy of 1 eV.", "Some polarisation reaches 1 per μm at 3.37 eV, and at 3.53 eV all of them do, a spread of 0.15 eV. The first polarisation lies at 26° from a and the last at 9° from c, 81° apart.", "Up to 10 eV, the mean ε₂, smoothed, has peaks of 1.9 at 3.6 eV, 4.6 at 5.6 eV, 5.1 at 7.1 eV and 3.9 at 8.2 eV.", "Sunlight (AM1.5G) offers 1.1 mA/cm² above the band gap of 3.20 eV, of which a film 500 nm thick on a mirror, with no reflection at its front, absorbs 0.7. With only the radiative loss of a perfect absorber with that gap, a film's efficiency would be 1.9%. That is as uncertain as the absorption near the edge.", "The shift exceeds the gap that it corrects, so the strength of the absorption near the edge is uncertain. Where that absorption is strong, the index is uncertain too, even at long wavelengths. In a magnet one shift for all transitions is crude, and those within an ion's own shell, which colour many such crystals, are missing. If p, d or f levels of uranium form a band edge, spin–orbit coupling mixes them, which can brighten a weak or forbidden transition, though not one that parity forbids, and can shrink the spread between polarisations. r²SCAN misplaces the f levels of uranium, so the transitions from or to them are unreliable.", "The remaining notes are on the crystal's structure and ground state.", "Without a U, the gap in r²SCAN of a compound with moments on an open d shell can be several times too narrow."]}, "run_times": {"this_property": ["HSE06 single point with band energies (24 atoms, 32 k-points, bands at 5 k-points, spin-polarised): 12 min on 16 vCPUs (AMD EPYC).", "r²SCAN single point with independent-particle optics, 2 runs (24 atoms, 120 k-points, spin-polarised): 84 s (1 k-point for the optics, 79 empty bands) and 33 min (117 empty bands) on 16 vCPUs (AMD EPYC).", "Together these used 13 vCPU-hours."]}}